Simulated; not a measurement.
{"formula": "LiCaAl3N4", "space_group": "I4_1/a", "property": "elastic stiffness", "method": {"name": "r²SCAN, from the stresses under strains of about 1% with the atoms relaxed, at 0 K", "program": "dft", "known_error": "In our tests of r²SCAN on semiconductors and insulators without moments, the bulk modulus was typically 6% from the measured one (167 crystals), and the shear modulus 4%, mostly too high (57)."}, "notes": ["The constants are the independent ones, in Voigt's notation, with x along a and y in the plane of a and b.", "The first three moduli are a polycrystal's, as Hill's means of Reuss's and Voigt's bounds, and they give the sound speeds and the Debye temperature. The hydrostatic bulk modulus is a single crystal's, in the limit of zero pressure. The minimum conductivity is Cahill's estimate of what vibrations alone would carry in the same solid fully disordered, at high temperature, and isn't the crystal's.", "An elastically stable crystal can still have unstable vibrations.", "The remaining notes are on the crystal's structure and ground state.", "The gap in r²SCAN is typically 20 to 30% too narrow, by our tests."], "structure": {"origin_choice": 2, "cell": {"a": 11.144, "c": 12.831}, "sites": [["Li", "16f", 0.0154, 0.1042, 0.3158], ["Ca", "16f", 0.2327, 0.4941, 0.8157], ["Al", "16f", 0.0209, 0.0899, 0.0592], ["Al", "16f", 0.0223, 0.0854, 0.5662], ["Al", "16f", 0.0334, 0.0796, 0.8086], ["N", "16f", 0.0603, 0.4202, 0.9314], ["N", "16f", 0.0654, 0.4072, 0.6908], ["N", "16f", 0.0789, 0.4134, 0.1779], ["N", "16f", 0.0841, 0.4255, 0.4506]], "relaxed_in": "r²SCAN", "starting_structure": "a measured one from the Crystallography Open Database"}, "values": {"bulk_modulus_GPa": 133, "shear_modulus_GPa": 85.8, "young_modulus_GPa": 212, "poisson_ratio": 0.23, "elastically_stable": true, "elastic_constants_GPa": {"C11": 229, "C12": 115, "C13": 56.9, "C33": 277, "C44": 79.3, "C66": 117, "C16": -6.3}, "density_g_per_cm3": 3.07, "hydrostatic_bulk_modulus_GPa": 133, "bulk_modulus_bounds_GPa": [133, 133], "shear_modulus_bounds_GPa": [82.8, 88.8], "universal_anisotropy_index": 0.37, "bulk_over_shear_modulus": 1.54, "young_moduli_along_x_y_z_GPa": [168, 168, 258], "linear_compressibilities_along_x_y_z_per_TPa": [2.48, 2.48, 2.59], "longitudinal_sound_speed_km_per_s": 8.97, "transverse_sound_speed_km_per_s": 5.29, "mean_sound_speed_km_per_s": 5.86, "debye_temperature_K": 783, "minimum_lattice_thermal_conductivity_W_per_m_K": 2.2}, "ground_state": {"method": "r²SCAN", "program": "dft", "energy_above_hull_meV_per_atom": 11, "magnetic_order": "none"}, "run_times": {"this_property": ["r²SCAN relaxation in a fixed cell for the elastic constants, 2 runs (72 atoms, 3×3×3 k-mesh): 5 s (5 steps) and 5 s (6 steps) on one H100 GPU.", "r²SCAN relaxation in a fixed cell for the elastic constants, 2 runs (72 atoms, 3×3×3 k-mesh, 5 steps): 43 to 59 s each on 16 vCPUs.", "r²SCAN relaxation in a fixed cell for the elastic constants (72 atoms, 3×3×3 k-mesh, 2 steps): 32 s on 4 vCPUs (AMD EPYC 9R45).", "Together these used 29 vCPU-minutes and 10 s of an H100."]}}